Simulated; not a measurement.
{"material": "an amorphous solid of 9.2% Na₂O, 10.9% K₂O, 12.3% BaO, 8.1% Al₂O₃, 2.4% SiO₂, 57.2% P₂O₅ by moles", "nominal_atomic_percent": {"Al": 3.03, "Ba": 2.31, "K": 4.09, "Na": 3.45, "O": 65.2, "P": 21.47, "Si": 0.44}, "how_its_cells_were_made": "The learned potential PET-MAD-S 1.6 cooled 6 melts of about 100 atoms (starting temperature 2600 to 3500 K) at 57 to 76 K/ps, with its pressure corrected to DFT's, to 45% of their starting temperature, and then to 300 K in a few ps. VASP, in r²SCAN+rVV10 without spin, then relaxed each glass's atoms and volume at 0 K. Springs kept the hot anions from pairing. So fast a quench leaves more disorder than a real glass has, and the composition may really crystallise or unmix.", "cell": "Number 2 of 6. One cell's values scatter about the glass's.", "atoms_in_the_cell": {"Al": 3, "Ba": 3, "K": 4, "Na": 3, "O": 66, "P": 22}, "structure": {"method": "A learned potential's quench, last relaxed in r²SCAN+rVV10 by our DFT code.", "cubic_cell_side_angstrom": 11.386, "positions_angstrom": {"Al": [[6.93, 5.89, 0.24], [6.98, 11.01, 6.31], [9.17, 3.6, 8.46]], "Ba": [[4.99, 4.74, 3.9], [5.01, 9.63, 1.35], [1.08, 6.46, 2.91]], "K": [[3.76, 5.47, 7.74], [7.06, 0.68, 9.63], [11.15, 1.53, 2.2], [1.5, 3.9, 10.48]], "Na": [[7.12, 7.29, 6.04], [9.75, 4.56, 4.27], [10.56, 1.4, 5.92]], "O": [[8.43, 2.07, 0.97], [7.07, 2.77, 5.05], [3.05, 0.3, 4.96], [10.46, 3.41, 0.43], [4.66, 10.96, 9.62], [9.82, 9.26, 8.88], [3.35, 0.28, 2.47], [2.94, 7.22, 4.38], [9.52, 9.63, 11.33], [1.37, 4.41, 7.82], [1.92, 2.0, 3.7], [9.49, 9.73, 3.95], [8.84, 2.77, 9.99], [9.35, 5.26, 8.99], [5.41, 7.05, 0.34], [1.03, 6.49, 0.09], [8.57, 10.95, 7.5], [0.34, 8.77, 10.88], [11.24, 11.16, 10.42], [7.31, 9.9, 2.82], [7.6, 5.32, 3.48], [5.46, 4.75, 0.49], [11.38, 10.42, 1.47], [3.72, 9.31, 5.51], [3.77, 8.95, 8.39], [10.92, 5.06, 6.1], [7.27, 1.33, 3.04], [4.97, 7.07, 5.78], [8.02, 7.69, 3.89], [10.18, 9.29, 6.39], [9.36, 2.37, 4.03], [8.19, 7.22, 7.89], [7.11, 6.04, 9.86], [5.77, 2.75, 10.37], [1.75, 10.22, 9.13], [9.82, 6.34, 2.77], [8.12, 4.48, 0.36], [0.2, 8.46, 4.43], [7.47, 9.46, 5.4], [0.86, 2.92, 5.78], [3.67, 2.98, 0.54], [4.43, 2.17, 3.88], [11.06, 11.12, 7.9], [1.52, 8.68, 7.11], [1.27, 1.34, 9.03], [3.81, 11.12, 7.19], [7.7, 6.89, 1.49], [11.37, 11.01, 4.93], [2.7, 8.49, 0.34], [5.99, 10.03, 7.61], [2.58, 4.34, 4.61], [10.61, 3.07, 7.62], [7.85, 3.36, 7.36], [7.44, 9.38, 10.0], [5.06, 8.35, 3.59], [6.49, 1.31, 7.07], [3.56, 5.91, 1.72], [3.55, 5.77, 10.5], [6.02, 2.71, 1.52], [9.13, 7.4, 10.24], [5.47, 11.13, 5.23], [0.38, 3.87, 3.45], [6.61, 0.34, 0.81], [1.91, 7.71, 9.41], [8.16, 0.54, 5.21], [5.44, 3.67, 6.65]], "P": [[8.38, 6.42, 9.11], [0.71, 0.02, 9.1], [8.05, 1.76, 4.34], [4.22, 7.88, 4.74], [5.09, 3.17, 0.21], [11.06, 9.99, 0.12], [4.27, 6.0, 0.4], [7.97, 9.27, 3.97], [4.67, 10.32, 8.3], [1.64, 7.74, 11.01], [0.27, 4.04, 6.9], [9.82, 10.14, 7.59], [10.83, 9.64, 4.82], [9.03, 3.32, 0.05], [1.46, 3.4, 4.37], [2.19, 8.86, 8.38], [6.62, 2.77, 6.65], [8.33, 6.48, 2.83], [8.81, 8.92, 10.1], [3.33, 1.22, 3.61], [7.05, 1.55, 1.51], [4.09, 10.78, 5.65]]}}, "density": {"method": "The volume that VASP's r²SCAN+rVV10 gave after the learned potential's quench.", "known_error": "It was 4% from the measured density (root mean square) in 45 oxide glasses and dense films.", "g_per_cm3": 2.76}, "thermal_conductivity": {"method": "Calculated by the harmonic theory of Allen and Feldman, in r²SCAN+rVV10 without spin, by our plane-wave PAW DFT code. That relaxed the cell's atoms again at its volume, to 0.003 eV/Å, and found its force constants by perturbation theory, at 500 eV and Γ. They were interpolated to 4×4×4 wavevectors, with the long-ranged forces of the Born charges. A mode's diffusivity sums its couplings to the others by the heat flux, and we gave that sum's delta function a Gaussian's standard deviation of 1.4 meV, which is four spacings of the lower half of the modes. The modes have Bose–Einstein statistics, and the structure is frozen at every temperature. Anharmonicity, the long free paths of sound waves, any electrons' heat and a film's interfaces are left out.", "known_error": "It usually reads low, and it failed its check on films. For about 55 bulk oxide glasses at room temperature, it gave a median 0.8 of the measured value, and 0.65 to 1.1 for eight in ten. About a quarter of those were measured as diffusivities, which we multiplied by our own heat capacities. For 19 oxide and nitride films the median was 0.8 too, but that range was 0.5 to 1.6, and it predicted the changes between one laboratory's films no better than assuming none. In–Zn and In–Ga–Zn oxides read 0.45 to 0.75, and no oxide of Hf or Zr could be checked. Other temperatures are nearly unchecked, and the cold values can be much lower still, as Si₃N₄'s was at 100 K.", "at_300_k_w_per_m_k": 0.443, "along_x_y_and_z_at_300_k_w_per_m_k": [0.461, 0.421, 0.448], "by_temperature_w_per_m_k": {"100 K": 0.273, "150 K": 0.338, "200 K": 0.384, "250 K": 0.417, "300 K": 0.443, "400 K": 0.48, "500 K": 0.505, "600 K": 0.521}}, "dielectric_response": {"method": "Perturbation theory in r²SCAN+rVV10 by our DFT code, on a shifted 2×2×2 mesh, with the ions' part from the harmonic modes at Γ. One soft mode can dominate that part in a cell.", "known_error": "These weren't themselves checked against measurements. In 356 oxide cells both constants were a median 2% above those of a method in VASP, whose static constant erred by about 25% against measured oxides. That one was 1.6 to 1.8 times too high for five of nine films with much La or Zr, and only 0.4 to 0.6 of the four highest measured constants, those of Nb₂O₅, SrTa₂O₆, LaLuO₃ and a bismuth borate.", "electronic_dielectric_constant": 2.32, "static_dielectric_constant": 6.24, "mean_born_charges_e": {"Al": 2.96, "Ba": 2.72, "K": 1.24, "Na": 1.06, "O": -1.51, "P": 3.38}}, "run_times": ["r²SCAN+rVV10 relaxation, perturbation theory with a field and Allen–Feldman sums in our DFT code (101 atoms): 580 s on 16 vCPUs (AMD EPYC)."]}